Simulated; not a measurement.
{"formula": "C12H18N4O2", "space_group": "C2/c", "property": "band gap", "method": {"name": "HSE06, without phonons or spin–orbit coupling, but for the values that name the coupling", "program": "dft", "known_error": "In our tests on crystals of molecules or rare-gas atoms, HSE06's gap was 2 to 4.6 eV narrower than our G₀W₀'s and 3.8 narrower than one measured band gap, though 0.3 above one edge of absorption."}, "notes": ["Coordinates of k are in the reciprocal axes of the conventional cell."], "structure": {"cell": {"a": 15.589, "b": 9.235, "c": 9.148, "beta": 118.66}, "sites": [["C", "8f", 0.005, 0.203, 0.3328], ["C", "8f", 0.0329, 0.2175, 0.9657], ["C", "8f", 0.0587, 0.1594, 0.5937], ["C", "8f", 0.1313, 0.4786, 0.2721], ["C", "8f", 0.1555, 0.3264, 0.2394], ["C", "8f", 0.2232, 0.4331, 0.875], ["H", "8f", 0.0773, 0.2404, 0.9075], ["H", "8f", 0.0881, 0.4738, 0.3376], ["H", "8f", 0.0871, 0.4665, 0.6529], ["H", "8f", 0.1084, 0.1201, 0.7172], ["H", "8f", 0.1716, 0.0488, 0.4561], ["H", "8f", 0.1975, 0.2667, 0.3552], ["H", "8f", 0.1988, 0.3328, 0.175], ["H", "8f", 0.2028, 0.3202, 0.8788], ["H", "8f", 0.2312, 0.0656, 0.1864], ["O", "8f", 0.2231, 0.0162, 0.9586], ["N", "8f", 0.0668, 0.2447, 0.1317], ["N", "8f", 0.0819, 0.1517, 0.4675]], "relaxed_in": "r²SCAN+rVV10", "starting_structure": "a measured one from the Crystallography Open Database"}, "values": {"band_gap_eV": 4.53, "gap_type": "direct", "valence_top_at": "zone-boundary point k = (1, 0, 0)", "conduction_bottom_at": "zone-boundary point k = (1, 0, 0)", "least_direct_gap_eV": 4.53, "band_gap_with_spin_orbit_eV": 4.53}, "ground_state": {"method": "r²SCAN+rVV10", "program": "dft", "energy_above_hull_meV_per_atom": 173, "band_gap_eV": 3.73, "magnetic_order": "none"}, "notes_on_the_results": {"notes": ["Spin–orbit coupling doesn't change the gap in r²SCAN on this structure, and so is taken not to change HSE06's.", "The remaining notes are on the crystal's structure and ground state.", "Its volume ends 6% smaller than in the measured structure from which it began. The calculation leaves out thermal and zero-point expansion."]}, "run_times": {"this_property": ["HSE06 single point (72 atoms, 2×2×2 k-mesh): 10 s on 16 vCPUs (AMD EPYC).", "r²SCAN single point, 2 runs (72 atoms): 6 s (24 k-points) and 9 s (4×4×4 k-mesh) on 16 vCPUs (AMD EPYC).", "r²SCAN single point with band energies, 2 runs (72 atoms, 24 k-points): 9 s (bands at 11 k-points) and 33 s (bands at 51 k-points) on 16 vCPUs.", "r²SCAN+SOC single point with band energies (72 atoms, 24 k-points, with a search for the band edges over many further k-points): 43 s on 16 vCPUs (Intel Xeon).", "Together these used 29 vCPU-minutes.", "Of these, the runs added for a study of the band edges with spin–orbit coupling (methods run: r²SCAN, r²SCAN+SOC) used 27 vCPU-minutes.", "A calculation may also rest on runs that weren't added for it."]}}